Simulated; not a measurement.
{"step": "RuO(PhEt)* → RuO* + PhEt*", "abbreviations": {"PhEt": "ethylbenzene, C8H10"}, "face": "Ru(10-15)", "about": "Part of a network of reactions for the thermal atomic layer deposition of Ru on itself. The slab was cut from the crystal at rev-vdW-DF2's lattice (a = 2.711, c = 4.276 Å), and is 7.2 Å thick, with its lowest 50% of atoms held. It has narrow (0001) terraces, between steps of both close-packed sorts. In rev-vdW-DF2's tests of this slab with Cl, CO and an adatom, a finer k-mesh than the energies' moved an energy of adsorption by up to 0.01 eV (0.6%), a wider cell (where the site was the same) by 0.01 eV (0.6%), and more held layers by 0.13 eV (7.0%), where the percentages are of those energies' mean size.", "method": "Plane-wave PAW DFT in our DFT code. rev-vdW-DF2 made the structures and vibrations, from starts that learned potentials proposed, and r²SCAN+rVV10, optB88-vdW and RPBE are single points on those structures. optB88-vdW is close kin to rev-vdW-DF2, so their agreement shows little, and RPBE has no dispersion, so it binds large fragments too weakly. A star marks what is adsorbed. Each fragment is alone in its cell on a clean face, where a film that grows is crowded and rough. Energies are electronic, with no zero-point energy unless they say so. The slab is Ru100, with its lowest 50 atoms held, in a cell of 1.69 nm² by 25 Å, with a dipole correction. Its k-mesh is 2×2 shifted for structures and 2×2 shifted for energies, which are extrapolated from a Gaussian smearing of 0.2 eV. Each energy had a search for lower electronic states. rev-vdW-DF2's also tested for a magnet, and the other methods have spin only where it found one. Wavenumbers are with the slab held still, so by the reduced mass the stretch of a bond to one of its atoms is too low, by up to about half where that atom is much the lighter. Reactants and products are each at their lowest found, and apart, from runs that aren't among those timed here. Atoms count as bonded within 1.22 times the sum of their covalent radii plus 0.1 Å, and hollows of different stacking aren't told apart.", "search": "The learned potential PET-MAD began 32 scans, and refined the lowest, which it also tried at 24 other places. Another learned potential climbed from 32 copies of the lowest tops. DFT tried 3 of the lowest paths, and a lower one may exist. Moves between sites and conformers are taken to be faster than the step. One calculator jumped between all these structures, which is the likely cause of any warning on its trajectory's energy.", "known_errors": ["Against 15 barriers of small molecules on Ru, Rh, Ir and NiAl, derived from measurements (three are those of functionals that match molecular beams, one of them RPBE), the mean absolute error was 0.41 eV (46% of the mean size) in rev-vdW-DF2, 0.50 (55%) in r²SCAN+rVV10, 0.35 (39%) in optB88-vdW and 0.16 (18%) in RPBE. On average rev-vdW-DF2 put the 7 from the gas 0.56 eV (77%) too low, the 5 splittings on the surface 0.29 eV (31%) too low and the 3 recombinations 0.28 eV (22%) too high. In rev-vdW-DF2, 29 differences between them of over 0.2 eV (0.87 on average) were 58% off, and 86% had the right sign. So rev-vdW-DF2 missed our pass mark (0.2 eV and 25%, with differences under 50% off and 85% right in sign). RPBE met it. Trends between faces are barely tested. No measured case had a halogen, a precursor or a large ligand, or was on Mo or a silicide.", "In all 26 whole reactions that were checked against tabulated enthalpies (of metal halides, carbonyls and RuO₄), all four methods put the way from the gaseous precursor to the film too far uphill, by a mean 1.6 to 1.9 eV a molecule (47% to 57% of the mean size). Their spread doesn't show this error, and how it's shared among the steps is unknown.", "A random 162 steps were searched again on PET-MAD alone, about three times as hard and from another seed. In rev-vdW-DF2 its top was over 0.1 eV lower (about 14% of a typical barrier) in 24, and that much higher in 11. Only 10 of the lower ones were converged saddles that lead to the products, and those were at most 0.5 eV lower.", "As a test of the program alone, VASP made r²SCAN+rVV10 single points on the same structures for 1099 steps of smaller fragments without spin. Its barriers differed from our DFT code's by a mean 0.004 eV (0.6% of their mean size), and by at most 0.03."], "outcome": "The top is a saddle that was converged on DFT's forces, with a negative curvature along its mode. DFT relaxations from its two sides gave the structures before and after it. Those could stop at 0.05 eV/Å, so either may be a shelf and no true minimum.", "top_above_the_reactants_eV": {"rev-vdW-DF2": 0.28, "r²SCAN+rVV10": 0.28, "optB88-vdW": 0.28, "RPBE": 0.31, "range": "0.03 eV, 10% of their mean size (0.00 eV without RPBE)"}, "reaction_energy_eV": {"rev-vdW-DF2": -0.36, "r²SCAN+rVV10": -0.44, "optB88-vdW": -0.28, "RPBE": -0.41, "range": "0.16 eV, 43% of their mean size (0.16 eV without RPBE)", "signs": "agree"}, "rates": {"about": "By transition-state theory, at kT/h over the highest in free energy of the top and the two sides, with no tunnelling, diffusion or count of equivalent paths. Where two fragments meet, a constant is per site, and is to be multiplied by both coverages. The adsorbate's atoms vibrate harmonically on a rigid slab, with imaginary modes and those under 50 cm⁻¹ raised to that, which understates the entropy of what is loosely bound.", "°C": [200, 300, 400], "forward": {"rev-vdW-DF2_zero_point_change_to_the_top_eV": 0.0, "rev-vdW-DF2_prefactor_over_the_top_at_300_°C_per_s": "7.6e+12", "log10_rate_constant_per_s": {"rev-vdW-DF2": [9.9, 10.5, 10.8], "r²SCAN+rVV10": [9.9, 10.5, 10.8], "optB88-vdW": [9.9, 10.4, 10.8], "RPBE": [9.6, 10.2, 10.6], "range": [0.3, 0.3, 0.2], "range_without_RPBE": [0.0, 0.1, 0.0]}}, "backward": {"rev-vdW-DF2_zero_point_change_to_the_top_eV": -0.03, "rev-vdW-DF2_prefactor_over_the_top_at_300_°C_per_s": "4.0e+12", "log10_rate_constant_per_s": {"rev-vdW-DF2": [6.1, 7.3, 8.1], "r²SCAN+rVV10": [5.3, 6.6, 7.5], "optB88-vdW": [6.9, 7.9, 8.6], "RPBE": [5.2, 6.5, 7.4], "range": [1.7, 1.4, 1.2], "range_without_RPBE": [1.6, 1.3, 1.1]}}}, "in_rev-vdW-DF2": {"apart": {"RuO(PhEt)*": "Ru to 5 Ru; C to 1 Ru (×4); O to 2 Ru", "RuO*": "Ru to 5 Ru; O to 2 Ru", "PhEt*": "C to 1 Ru (×4)"}, "along_the_path": {"before": {"eV_against_the_top_on_the_structures_mesh": -0.12, "parting_Ru1–C12_Å": 2.17, "bonded": "Ru to 5 Ru; H to 1 Ru; C to 1 Ru (×5); O to 2 Ru"}, "top": {"eV_against_the_top_on_the_structures_mesh": 0.0, "parting_Ru1–C12_Å": 2.66, "bonded": "Ru to 5 Ru; H to 1 Ru; C to 1 Ru (×5); O to 2 Ru"}, "after": {"eV_against_the_top_on_the_structures_mesh": -0.03, "parting_Ru1–C12_Å": 3.07, "bonded": "Ru to 5 Ru; H to 1 Ru; C to 1 Ru (×5); O to 2 Ru"}}, "at_the_top": {"bonds_to_the_slab_Å": {"Ru1–Ru(s)": [2.44, 2.48, 2.59, 2.9, 2.93], "H5–Ru(s)": [1.99], "C9–Ru(s)": [2.17], "C10–Ru(s)": [2.31], "C14–Ru(s)": [2.26], "C16–Ru(s)": [2.15], "C18–Ru(s)": [2.46], "O20–Ru(s)": [2.0, 2.0]}, "own_bonds_Å": {"C2–C6": 1.52, "C6–C9": 1.51, "C9–C10": 1.44, "C10–C12": 1.45, "C12–C14": 1.43, "C14–C16": 1.44, "C9–C18": 1.43, "C16–C18": 1.44, "Ru1–O20": 2.0}, "bader_charge_e": -0.87, "bader_charges_e": {"Ru1": 0.28, "C2": -0.04, "C6": 0.07, "C9": -0.09, "C10": -0.1, "C12": -0.09, "C14": -0.1, "C16": -0.11, "C18": -0.09, "O20": -0.9}, "work_function_eV": {"clean": 4.87, "with_it": 4.21}, "d_band_centre_of_the_bonded_atoms_when_clean_eV": -1.43, "largest_move_of_a_slab_atom_Å": 0.15, "wavenumbers_cm-1": "62i 37 80 90 103 114 143 159 182 219 257 303 358 363 373 395 405 454 470 530 539 622 692 738 755 764 817 854 874 918 960 967 975 995 1051 1088 1101 1161 1221 1259 1292 1313 1316 1358 1390 1398 1413 1427 1444 1508 2535 2898 2898 2940 2962 2992 3056 3074 3080 3094", "structure_Å": "Ru1 0.00 0.00 0.69; C2 -5.80 2.79 2.44; H3 -4.81 3.26 2.29; H4 -6.30 3.36 3.24; H5 -6.51 2.99 1.57; C6 -5.74 1.30 2.74; H7 -5.61 1.15 3.83; H8 -6.71 0.84 2.48; C9 -4.64 0.51 2.06; C10 -3.26 0.91 2.05; H11 -2.99 1.94 2.32; C12 -2.22 -0.09 2.16; H13 -1.26 0.22 2.62; C14 -2.55 -1.47 2.14; H15 -1.83 -2.20 2.52; C16 -3.88 -1.87 1.81; H17 -4.20 -2.91 1.95; C18 -4.89 -0.84 1.69; H19 -5.93 -1.17 1.58; O20 1.67 0.87 1.35; Ru(s) 0.93 0.45 -1.68; Ru(s) -1.74 0.68 -0.87; Ru(s) -0.36 -1.93 -0.82; Ru(s) 1.51 2.40 0.07; Ru(s) 2.87 -0.11 0.08; Ru(s) -5.51 3.15 -0.14; Ru(s) -4.22 0.76 -0.05; Ru(s) -2.89 -1.64 -0.08"}}, "notes": ["Whatever has over nine atoms other than H is in a wider cell than the rest. Each energy is taken against its own cell's clean slab."], "run_times": ["a search for a fragment's poses with the learned potential PET-MAD (120 atoms): 1,194 s on 16 vCPUs (AMD EPYC).", "a search for a step's saddles with the learned potential PET-MAD (120 atoms): 1,347 s on 16 vCPUs (AMD EPYC).", "rev-vdW-DF2 search for a saddle and its ends in our DFT code, with the learned potential PET-MAD choosing the steps, 2 runs (120 atoms): 1,803 to 3,881 s each on 16 vCPUs (AMD EPYC, Intel Xeon).", "rev-vdW-DF2 relaxation of a slab in our DFT code (100 atoms): 60 s on 16 vCPUs (AMD EPYC).", "rev-vdW-DF2 single point on a slab in our DFT code, with a search for lower electronic states, 3 runs (100 to 120 atoms): 44 to 940 s each on 16 vCPUs (AMD EPYC).", "r²SCAN+rVV10 single point on a slab in our DFT code, with a search for lower electronic states, 2 runs (100 to 120 atoms): 226 to 441 s each on 16 vCPUs (AMD EPYC, Intel Xeon).", "optB88-vdW single point on a slab in our DFT code, with a search for lower electronic states, 2 runs (100 to 120 atoms): 54 to 128 s each on 16 vCPUs (AMD EPYC).", "RPBE single point on a slab in our DFT code, with a search for lower electronic states, 2 runs (100 to 120 atoms): 59 to 196 s each on 16 vCPUs (Intel Xeon).", "searches for saddles and their ends with a learned potential, and not DFT (120 atoms): 28 s on one shared H100.", "rev-vdW-DF2 force constants of an adsorbate by finite differences in our DFT code, 4 runs (120 atoms): 1,193 to 4,945 s each on 16 vCPUs (AMD EPYC, Intel Xeon)."]}